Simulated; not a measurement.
{"formula": "K2InTiBr6", "space_group": "P-1", "property": "relaxed structure and formation energy", "method": {"name": "r²SCAN+U+rVV10 (U = 1.4 eV on Ti)", "program": "dft", "known_error": "On oxides and halides with a U in our tests, it missed measured formation enthalpies by 0.03 eV per atom and volumes by 2% on average. Its competing phases and elements may have used any of our builds. Put on one zero, their energies agreed within 0.13 meV per atom in nine of ten, but about one magnetic run in fifty ended in another state."}, "notes": ["A learned potential took the relaxation's first steps, and DFT finished it. No distortion of lower symmetry was looked for, except any that an order of spins or orbitals brings, so the crystal may be unstable against one.", "The hull is built from a list of measured and predicted phases of these elements, in the same method. Most of those were relaxed by a learned potential and then loosely by DFT, which in a few left the potential's cell as it was.", "The energies of the metals with a U, and of O₂, F₂ and Cl₂, each have a shift that is fitted to measured formation enthalpies.", "A label such as Br1 counts that element's sites, in the structure's order.", "The formation energy is relative to bcc K, fcc In, Ti's fitted energy and solid Br₂.", "Our list of phases has no other structure of this formula, so none was compared.", "Its gap is called direct or indirect in the zone of the magnetic cell, which is twice as large as the crystal's primitive cell and folds its bands.", "In our tests on five chlorides and bromides, the gap in r²SCAN with a U was up to 1.5 eV too narrow.", "r²SCAN+U+rVV10 can choose the wrong magnetic order, or give one to a crystal that really has none.", "A U can give moments to a compound with one d electron that really has none, as it does the metal SrVO₃, and VO₂, whose ions really pair.", "With a U, an order of the d orbitals can distort a crystal far more than it really does."], "caution": "Some of these results are doubtful; see the notes after them.", "values": {"formation_energy_eV_per_atom": -1.488, "energy_above_hull_meV_per_atom": 39, "band_gap_eV": 1.6, "gap_is_direct": false, "least_direct_gap_eV": 1.63, "density_g_per_cm3": 3.6, "volume_Å3_per_atom": 33.25, "magnetic_order": "antiferromagnetic", "kind_of_order_is_decided_in_this_method": false, "net_moment_μB_per_formula_unit": 0.0, "dimensions_of_bonding": 3, "is_polar": false, "nearest_neighbours_Å": {"Ti–Br": 2.56, "In–Br": 3.13, "K–Br": 3.27}, "neighbours": {"K": "8 Br at 3.27 to 3.95 Å [2 more Br at 4.66 to 4.69 Å]", "In": "6 Br (2 at 3.13, 2 at 3.15 and 2 at 3.19 Å) [InBr₆ octahedron, angles 78 to 102°]", "Ti": "6 Br (2 at 2.56, 2 at 2.62 and 2 at 2.63 Å) [TiBr₆ octahedron]", "Br1": "1 Ti at 2.56 Å, 1 In at 3.15 Å and 2 K at 3.29 and 3.42 Å", "Br2": "1 Ti at 2.62 Å, 1 In at 3.13 Å and 3 K (1 at 3.27, 1 at 3.45 and 1 at 3.95 Å)", "Br3": "1 Ti at 2.63 Å, 1 In at 3.19 Å and 3 K (1 at 3.30, 1 at 3.77 and 1 at 3.86 Å)"}, "lowest_mixture_of_other_formulas": [{"formula": "KInBr3", "space_group": "P-3", "share_of_atoms": 0.5, "formation_energy_eV_per_atom": -1.383, "structure_is_from": "the Materials Project"}, {"formula": "TiBr2", "space_group": "P-3m1", "share_of_atoms": 0.3, "formation_energy_eV_per_atom": -1.465, "structure_is_from": "the Materials Project"}, {"formula": "KBr", "space_group": "Fm-3m", "share_of_atoms": 0.2, "formation_energy_eV_per_atom": -1.979, "structure_is_from": "the Materials Project"}], "energy_above_that_mixture_meV_per_atom": 39}, "structure": {"cell": {"a": 7.296, "b": 7.447, "c": 7.868, "alpha": 64.76, "beta": 64.06, "gamma": 64.88}, "sites": [["K", "2i", 0.2703, 0.2378, 0.2681], ["In", "1a", 0, 0, 0], ["Ti", "1h", 0.5, 0.5, 0.5], ["Br", "2i", 0.1683, 0.3734, 0.6718], ["Br", "2i", 0.2832, 0.8161, 0.6435], ["Br", "2i", 0.3832, 0.7241, 0.1805]], "relaxed_in": "r²SCAN+U+rVV10 (U = 1.4 eV on Ti)", "before_relaxation": {"source": "a calculated one from the Alexandria database", "space_group": "R3", "cell": {"a": 7.92, "c": 19.961}, "sites": [["K", "3a", 0, 0, 0], ["K", "3a", 0, 0, 0.4891], ["In", "3a", 0, 0, 0.2122], ["Ti", "3a", 0, 0, 0.704], ["Br", "9b", 0.0387, 0.4236, 0.4431], ["Br", "9b", 0.0909, 0.7099, 0.2917]]}}, "notes_on_the_results": {"notes": ["The crystal's relaxation began in space group R3 with 10 atoms in the primitive cell, and didn't keep that symmetry.", "Through its 6 Br, In shares corners with 6 Ti. Through its 6 Br, Ti shares corners with 6 In. That count leaves out K.", "The magnetic order is undecided, since the lowest states are too close to rank with confidence. The spins lie 7.3 Å or more apart and hardly couple, so they would be paramagnetic at all but the lowest temperatures.", "Occupations of the d shells' natural orbitals, out of 1 for each spin, with U = 1.4 eV on Ti: Ti, majority 0.99, 0.30, 0.25, 0.11, 0.10 and minority 0.25, 0.22, 0.09, 0.08, 0.06.", "The electrons with a U may settle in several states, and this is the lowest that a search found in this cell. The orbitals with a U have less symmetry than the starting structure, and the atoms were free to follow."]}, "run_times": {"relaxation_and_ground_state": ["The learned potential PET-MAD, first guess at the structure, which DFT may not use (10 atoms): 10 s on 4 vCPUs (AMD EPYC).", "r²SCAN+U+rVV10 single point (10 atoms, 3×3×3 k-mesh, spin-polarised): 65 s on 4 vCPUs (Intel Xeon).", "r²SCAN+U+rVV10 search for the lowest filling of the orbitals, 3 runs (spin-polarised, light settings): from 4.5 min (10 atoms, 8 k-points) to 11 min (10 atoms, 2×2×2 k-mesh) on 4 vCPUs (Intel Xeon), summing to 27 min.", "r²SCAN+U+rVV10 single point, 4 runs (10 atoms): from 31 s (36 k-points, light settings) to 78 s (3×3×3 k-mesh, spin-polarised) on 4 vCPUs (Intel Xeon), summing to 3.9 min.", "r²SCAN+U+rVV10 single point, 22 runs (spin-polarised): from 11 s (10 atoms, 36 k-points) to 78 s (20 atoms, 18 k-points, light settings) on 16 vCPUs, summing to 13 min.", "r²SCAN+U+rVV10 relaxation, 6 runs (spin-polarised): from 34 s (10 atoms, 36 k-points, 2 steps) to 3.6 min (10 atoms, 3×3×3 k-mesh, 22 steps) on 16 vCPUs (Intel Xeon), summing to 14 min.", "r²SCAN+U+rVV10 single point with band energies, 2 runs (20 atoms, 72 k-points, spin-polarised): 91 s (bands at 94 k-points) and 1.7 min (bands at 52 k-points) on 16 vCPUs.", "Together these used 10 vCPU-hours."]}}